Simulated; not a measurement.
{"material": "amorphous Si₆₈Al₂₂Ti₁₀ oxide", "family": "silicate glasses and oxynitrides", "design": {"base": "Si", "second": "Ti", "second_percent": 10, "third": "Al", "third_percent": 22, "fourth": null, "fourth_percent": 0, "nitrogen": 0}, "nominal_atomic_percent": {"Al": 7.61, "O": 65.4, "Si": 23.53, "Ti": 3.46}, "method": "One cell of this glass, which learned potentials quenched from the melt and DFT then relaxed. One cell's values scatter about the glass's. Springs kept the hot anions from pairing. So fast a quench leaves more disorder than a real glass has, and the composition may really crystallise or unmix. VASP then calculated the cells in r²SCAN+rVV10 at one k-point, without spin. A cell counts as relaxed if no force is over 0.15 eV/Å. A learned potential proposes how the ions follow a strain or a field, and directions in which it slides are pinned. That can leave one cell's modulus a fifth too high. The moduli are Voigt's averages, an upper bound. Neighbours are counted within 1.32 times the cation's usual distance to its three nearest anions, and their means are over the cations. The mean bond length averages each kind of bond's median. The formation energy is from the elements' crystals and molecules, whose runs had their own cutoff and k-meshes, with no correction. The electrons' responses are plain r²SCAN's. The spectrum is of independent electrons on a finer mesh, with the empty bands raised by HSE06's shift. Tauc's line is fitted where α is 30,000 to 100,000 per cm, and no gap is given where it ends well below the cells' lowest transitions. The index is at 633 nm, from ε∞ in a finite field, with that spectrum's dispersion.", "check_against_measurements": {"summary": "Against measurements on dense films and bulk glasses of oxides and oxynitrides, this method's mean error, and its root-mean-square error in a change, were: density 1% low and 5% (45 cases); Young's modulus 18% low and 21% (29 cases); index 1% high and 3% (34 cases); dielectric constant κ 3% low and 37% (76 cases); Tauc gap 13% low and 23% (31 cases, and 1 with no value). Over amorphous materials of all sorts, they were 1% high and 2% for 50 bond lengths, and 1% high and 13% for 53 coordination numbers. No formation energy or thermal conductivity was compared.", "properties": {"density": {"bar": "met", "least_change_taken_as_resolved": "12%"}, "Young's modulus": {"bar": "missed, with an error in a change of 21% (23% among films), against a bar of 11% and 64% for predicting no change", "least_change_taken_as_resolved": "26%"}, "refractive index": {"bar": "missed, with an error in a change of 4.1% among films, against a bar of 3.5% and 19% for predicting no change", "least_change_taken_as_resolved": "7%"}, "dielectric constant κ": {"bar": "missed, with an error in a change of 37% (45% among films), against a bar of 15% and 90% for predicting no change", "least_change_taken_as_resolved": "57%"}, "Tauc gap": {"bar": "missed, with an error in a change of 23%, against a bar of 9% and 39% for predicting no change", "least_change_taken_as_resolved": "26%"}, "mean bond length": {"bar": "missed, with an error in a change of 2.7% among films, against a bar of 2% and 22% for predicting no change", "least_change_taken_as_resolved": "4%"}, "mean coordination number": {"bar": "missed, with an error in a change of 13% (15% among films), against a bar of 10% and 69% for predicting no change", "least_change_taken_as_resolved": "17%"}}}, "atoms_in_the_cell": {"Al": 8, "O": 66, "Si": 24, "Ti": 3}, "density_g_per_cm3": 2.505, "youngs_modulus_gpa": 70.698, "mean_coordination": 4.114, "mean_bond_length_angstrom": 1.682, "formation_energy_ev_per_atom": -3.011, "bulk_modulus_gpa": 39.735, "shear_modulus_gpa": 29.373, "failures": [], "structure_from_the_learned_potential": {"cubic_cell_side_angstrom": 11.174, "positions_angstrom": {"Al": [[4.908, 7.04, 0.243], [1.793, 0.169, 1.649], [0.459, 2.292, 1.015], [8.234, 10.311, 0.216], [5.789, 6.365, 3.548], [4.356, 1.68, 6.704], [1.614, 3.691, 6.036], [8.939, 8.93, 2.847]], "O": [[6.368, 7.017, 7.597], [1.243, 6.798, 7.966], [5.784, 7.23, 1.869], [2.196, 4.559, 9.123], [6.957, 10.276, 10.219], [2.547, 4.671, 5.026], [6.774, 1.872, 3.151], [3.011, 2.819, 7.137], [1.472, 0.099, 5.155], [9.578, 9.732, 10.523], [6.547, 2.442, 10.244], [0.258, 10.908, 9.012], [0.513, 1.158, 2.47], [10.845, 5.4, 9.56], [2.079, 5.519, 2.557], [5.805, 9.43, 6.611], [8.067, 0.552, 1.177], [4.738, 0.428, 10.719], [4.531, 5.248, 3.386], [1.672, 1.913, 9.126], [5.222, 2.26, 5.334], [3.301, 7.898, 2.587], [10.412, 1.889, 8.11], [3.418, 0.464, 2.406], [6.586, 4.554, 8.57], [3.297, 6.545, 0.403], [8.977, 10.758, 8.146], [8.767, 3.809, 9.827], [5.887, 7.402, 4.942], [5.338, 9.721, 2.849], [11.154, 3.848, 1.42], [9.266, 7.571, 3.805], [4.099, 2.757, 9.538], [5.814, 6.536, 10.11], [10.544, 8.569, 8.368], [8.279, 10.095, 3.948], [1.614, 9.833, 2.743], [8.579, 3.107, 1.534], [0.634, 2.635, 5.027], [9.613, 4.624, 3.327], [9.246, 1.339, 3.428], [7.765, 2.282, 7.921], [5.14, 8.979, 0.296], [3.278, 9.349, 4.935], [4.656, 9.688, 8.942], [10.296, 9.423, 1.943], [8.146, 8.214, 6.148], [0.558, 4.374, 7.196], [10.749, 7.579, 5.99], [1.014, 7.616, 1.318], [8.856, 5.736, 5.583], [5.463, 0.772, 7.724], [1.502, 9.173, 6.877], [9.967, 0.424, 5.585], [2.194, 1.847, 0.817], [7.646, 9.063, 1.507], [9.3, 5.469, 0.609], [8.334, 6.348, 9.405], [3.509, 11.017, 6.789], [7.247, 5.517, 3.38], [7.547, 1.001, 5.508], [4.729, 2.521, 0.975], [3.101, 3.083, 3.011], [7.678, 3.522, 5.002], [1.209, 10.234, 0.425], [10.846, 1.665, 10.791]], "Si": [[5.052, 2.029, 10.631], [5.394, 10.19, 10.296], [6.78, 6.149, 8.897], [9.266, 7.302, 5.383], [8.683, 0.286, 4.571], [9.338, 5.296, 10.152], [6.708, 2.259, 4.745], [3.076, 4.654, 3.526], [9.664, 4.327, 1.734], [6.046, 8.843, 1.745], [0.192, 1.315, 9.327], [6.536, 7.977, 6.288], [2.388, 6.834, 1.694], [0.864, 5.298, 8.467], [8.338, 4.863, 4.313], [2.712, 3.068, 8.797], [8.13, 1.735, 2.215], [4.962, 10.429, 7.528], [0.425, 8.016, 7.289], [0.631, 9.174, 1.508], [2.325, 10.17, 5.946], [10.121, 9.953, 9.056], [3.475, 2.042, 1.868], [7.41, 3.273, 9.139]], "Ti": [[0.199, 1.137, 4.35], [9.012, 1.141, 7.299], [3.474, 9.566, 3.187]]}}, "structure_relaxed_by_dft": {"cubic_cell_side_angstrom": 11.147, "positions_angstrom": {"Al": [[4.89, 7.02, 0.245], [1.791, 0.177, 1.638], [0.455, 2.295, 1.004], [8.215, 10.277, 0.213], [5.783, 6.345, 3.534], [4.337, 1.679, 6.689], [1.592, 3.67, 6.042], [8.908, 8.888, 2.826]], "O": [[6.362, 7.006, 7.562], [1.253, 6.784, 7.951], [5.767, 7.211, 1.869], [2.197, 4.548, 9.124], [6.94, 10.228, 10.189], [2.513, 4.658, 5.031], [6.755, 1.869, 3.139], [2.986, 2.809, 7.121], [1.474, 0.103, 5.123], [9.567, 9.696, 10.507], [6.556, 2.425, 10.223], [0.265, 10.866, 8.987], [0.505, 1.169, 2.457], [10.83, 5.407, 9.563], [2.044, 5.511, 2.565], [5.812, 9.428, 6.589], [8.038, 0.55, 1.161], [4.736, 0.424, 10.709], [4.496, 5.263, 3.393], [1.68, 1.896, 9.118], [5.2, 2.264, 5.319], [3.278, 7.892, 2.572], [10.403, 1.879, 8.079], [3.41, 0.47, 2.409], [6.565, 4.547, 8.558], [3.285, 6.502, 0.406], [8.948, 10.736, 8.137], [8.759, 3.804, 9.804], [5.905, 7.407, 4.905], [5.323, 9.718, 2.837], [11.135, 3.858, 1.396], [9.246, 7.533, 3.784], [4.105, 2.745, 9.511], [5.813, 6.547, 10.087], [10.501, 8.537, 8.331], [8.246, 10.045, 3.929], [1.606, 9.819, 2.73], [8.57, 3.102, 1.538], [0.595, 2.627, 5.031], [9.609, 4.609, 3.335], [9.222, 1.314, 3.423], [7.747, 2.289, 7.881], [5.108, 8.951, 0.297], [3.274, 9.312, 4.929], [4.632, 9.665, 8.913], [10.265, 9.417, 1.944], [8.153, 8.213, 6.133], [0.545, 4.357, 7.206], [10.747, 7.548, 5.958], [0.999, 7.601, 1.297], [8.824, 5.722, 5.587], [5.453, 0.788, 7.714], [1.492, 9.168, 6.867], [9.944, 0.388, 5.572], [2.192, 1.854, 0.813], [7.624, 9.035, 1.496], [9.266, 5.478, 0.618], [8.323, 6.341, 9.366], [3.506, 11.004, 6.762], [7.223, 5.466, 3.376], [7.517, 0.976, 5.49], [4.728, 2.534, 0.976], [3.089, 3.082, 3.015], [7.689, 3.484, 5.003], [1.206, 10.219, 0.409], [10.81, 1.652, 10.764]], "Si": [[5.057, 2.022, 10.611], [5.374, 10.154, 10.268], [6.765, 6.145, 8.868], [9.256, 7.281, 5.368], [8.655, 0.255, 4.564], [9.318, 5.297, 10.134], [6.691, 2.244, 4.737], [3.048, 4.651, 3.534], [9.647, 4.332, 1.734], [6.024, 8.825, 1.74], [0.198, 1.3, 9.303], [6.54, 7.977, 6.263], [2.369, 6.815, 1.688], [0.869, 5.29, 8.467], [8.326, 4.836, 4.316], [2.712, 3.058, 8.786], [8.11, 1.728, 2.204], [4.96, 10.415, 7.509], [0.431, 7.995, 7.267], [0.622, 9.16, 1.491], [2.321, 10.151, 5.93], [10.094, 9.919, 9.031], [3.473, 2.05, 1.866], [7.402, 3.267, 9.114]], "Ti": [[0.183, 1.132, 4.328], [8.995, 1.141, 7.28], [3.465, 9.554, 3.184]]}}, "run_times": ["melt and quench on the learned potential PET-MAD-S 1.6 (with VASP's single points, to correct its pressure), 6 runs (96 to 104 atoms): 5,866 to 7,582 s each on 4 vCPUs (AMD EPYC).", "r²SCAN+rVV10 relaxation in VASP, 6 runs (96 to 104 atoms): 248 to 1,477 s each on 16 vCPUs (AMD EPYC, Intel Xeon).", "r²SCAN response to a field in VASP, 4 runs (101 to 104 atoms): 1,064 to 2,141 s each on 16 vCPUs (AMD EPYC, Intel Xeon).", "r²SCAN response to a field in VASP (again, by damped steps, as the Born charges had missed their sum rule), 4 runs (101 to 104 atoms): 1,565 to 2,637 s each on 16 vCPUs (AMD EPYC, Intel Xeon).", "r²SCAN+rVV10 force constants in VASP, 4 runs (101 to 104 atoms): 696 to 888 s each on 16 vCPUs (AMD EPYC, Intel Xeon).", "r²SCAN+rVV10 elastic constants in VASP, 6 runs (96 to 104 atoms): 738 to 1,617 s each on 16 vCPUs (AMD EPYC, Intel Xeon).", "HSE06 levels in VASP, 4 runs (101 to 104 atoms): 206 to 272 s each on 16 vCPUs (AMD EPYC, Intel Xeon).", "r²SCAN optical spectrum in VASP, 4 runs (101 to 104 atoms): 499 to 937 s each on 16 vCPUs (AMD EPYC, Intel Xeon)."]}